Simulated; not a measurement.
{"stack_from_the_bottom_up": "Re(0001) | Cu(111)", "subject": "The electrical resistance and the adhesion of a clean, sharp join of two conductors, as at the floor of a via in a chip's wiring.", "series": ["Sharp joins with Re(0001) (what changes is the other conductor, and with it the match of the lattices)", "Sharp joins with Cu(111) (what changes is the other conductor, and with it the match of the lattices)"], "method": {"structure": "Plane-wave PAW r²SCAN in our DFT code, at 0 K, with a smooth cutoff centred on 450 eV and no spin–orbit coupling. The slab has 145 atoms and 87 Å², with vacuum beyond it and a dipole correction. Its crystals share one plane lattice, at which each bulk was relaxed along the normal. Each lead's outer planes keep that bulk's spacing, and the upper ones move as one block. The rest was relaxed with 12 k-points in the plane and 0.2 eV of Gaussian smearing, without spin.", "search": "The learned potentials PET-MAD-XS and PET-MAD proposed forms, in 360 relaxations and short anneals. Those varied each crystal's translation and twin, and the number of each lead's atoms at its face (by whole formula units), which come from or go to its bulk. 2 of 2 independent searches ended within 0.01 J/m² of PET-MAD's lowest. r²SCAN relaxed 6 forms, and the lowest that kept both leads' crystals whole is given. The faces, their terminations and orientation, and the repeat were chosen, and not searched. The interfaces were kept sharp, so mixing and reaction weren't tried.", "resistance": "Landauer transmission at zero bias between two semi-infinite perfect crystals, from plane-wave PAW DFT in our DFT code, in r²SCAN, PBEsol, LAK (the meta-GGA of Lebeda, Aschebrock and Kümmel) and PBEsol+SOC (with spin–orbit coupling), all on one structure. The junction's potential comes from a slab of 290 atoms, with about 15 Å or more of each crystal, k-points that span 38 Å or more, a Gaussian smearing of 0.1 eV and no search for lower electronic states. Each crystal's potential comes from a bulk run of its own. The plane waves fade out smoothly around 450 eV in r²SCAN, 360 eV in PBEsol, 570 eV in LAK and 360 eV in PBEsol+SOC. The conductance per area, G, is averaged over the electrons' energies at 300 K, with the atoms at rest, and is summed over 74 inequivalent k-points in r²SCAN, on a fixed mesh of 12×12. With G₁ and G₂ the perfect crystals' ballistic conductances, the specific resistance is 1/G − (1/G₁ + 1/G₂)/2, a formula that takes the arriving electrons' directions to be randomised. 1 fΩ m² is 10⁻¹⁵ Ω m².", "adhesion": "The work of adhesion parts two materials. A bare lead is left with a perfect, pure face, for which any atoms come from or go to its bulk. Each half keeps the stack's plane lattice, and was shaken and relaxed by r²SCAN, with no search for reconstructions. The energies are single points with 22 k-points and 0.15 eV of smearing, extrapolated to none, each with a search for lower electronic states, which tries other magnetic orders in r²SCAN only. PBEsol and RPBE use r²SCAN's structures, scaled evenly to their own mean volume of the two leads."}, "checks_and_errors": {"resistance": "This method missed its lab check. On sharp joins of 27 pairs of elemental metals, the main method differed from the resistances measured in cold, mostly sputtered multilayers by a factor of 1.8 on average, with 16 too high, and several off by over threefold. A magnet counted by a quarter of the sum of its two spins' resistances. Without the 4 pairs that mix most in those samples the mean factor was 1.6. Where two pairs' measurements differ by over 75%, it ordered them rightly 83% of the time. Through a layer of h-BN it was many orders of magnitude under the one measurement, whose transferred sheet may not have been in clean contact. We found no usable measurement for a conducting liner, a residue or a compound's join. As a second code, SIESTA with TBtrans repeated 88 of our smaller junctions in PBEsol, on the same structures and by the same formula. Of those, 53 had a liner or residue, and 81 were drawn at random. It gave no result on 2 more. It hadn't finished 2 more. Our DFT code's whole resistance differed from SIESTA's by a median 1.9%, and by at most 17%.", "adhesion": "Works of adhesion missed our lab check, on 12 similar pairs, nearly all with Cu. Clean cells at 0 K differed from the measurements, most of which were made hot, by 99% of their size on average (10 too high).", "our_tests_of_these_stacks": "In 12 stacks, longer leads with refined k-points moved the resistance by under 4%, but by 9% through graphene. In eight, denser k-points moved the work by under 1%. Relaxing 4 Å more of each lead moved the work by up to 3%, and the resistance by up to 4% in six joins and by 5, 9 and 21% through three crystalline films. In 12 joins drawn at random, a search of twice the effort from another seed found a form over 0.01 J/m² lower once, by 0.02 J/m². Another orientation can change both values far more.", "limits": "A real join is often rough, mixed or contaminated. A small repeat has no widely spaced misfit dislocations, and fixes the crystals' orientation and strain."}, "layers_in_r²SCAN": {"lower Re": {"crystal": "hcp", "surface_cells": 13, "principal_strains_in_the_plane_percent": [0.8, 0.8], "strain_along_the_normal_percent": -0.6}, "upper Cu": {"crystal": "fcc", "surface_cells": 16, "principal_strains_in_the_plane_percent": [-0.8, -0.8], "strain_along_the_normal_percent": 0.6, "least_angle_between_its_closest_rows_and_those_of_the_crystal_below_deg": 14}, "atoms_added_to_the_lower_and_the_upper_lead's_perfect_face": [0, 0]}, "resistance": {"by_method": {"r²SCAN": {"specific_resistance_fOhm_m2": 1.43, "conductance_per_fOhm_m2": 0.4504, "perfect_crystal's_ballistic_conductance_per_fOhm_m2": {"lower Re": 1.48, "upper Cu": 1.11}, "percent_of_channels_reflected": {"lower Re": 69.6, "upper Cu": 59.6}, "percent_that_must_reflect_for_want_of_a_channel_at_the_same_wavevector_of_this_cell": {"lower Re": 25.0, "upper Cu": 0.0}, "change_in_the_resistance_on_every_other_k_point_percent": 0.4}, "PBEsol": {"specific_resistance_fOhm_m2": 1.38, "conductance_per_fOhm_m2": 0.4635, "perfect_crystal's_ballistic_conductance_per_fOhm_m2": {"lower Re": 1.5, "upper Cu": 1.11}, "percent_of_channels_reflected": {"lower Re": 69.2, "upper Cu": 58.3}, "percent_that_must_reflect_for_want_of_a_channel_at_the_same_wavevector_of_this_cell": {"lower Re": 26.0, "upper Cu": 0.0}, "change_in_the_resistance_on_every_other_k_point_percent": 1.7}, "LAK": {"specific_resistance_fOhm_m2": 1.62, "conductance_per_fOhm_m2": 0.4131, "perfect_crystal's_ballistic_conductance_per_fOhm_m2": {"lower Re": 1.43, "upper Cu": 1.11}, "percent_of_channels_reflected": {"lower Re": 71.1, "upper Cu": 62.9}, "percent_that_must_reflect_for_want_of_a_channel_at_the_same_wavevector_of_this_cell": {"lower Re": 23.0, "upper Cu": 1.0}, "change_in_the_resistance_on_every_other_k_point_percent": -2.3}, "PBEsol+SOC": {"specific_resistance_fOhm_m2": 1.69, "conductance_per_fOhm_m2": 0.381, "perfect_crystal's_ballistic_conductance_per_fOhm_m2": {"lower Re": 1.04, "upper Cu": 1.11}, "percent_of_channels_reflected": {"lower Re": 63.3, "upper Cu": 65.8}, "percent_that_must_reflect_for_want_of_a_channel_at_the_same_wavevector_of_this_cell": {"lower Re": 4.0, "upper Cu": 10.0}, "change_in_the_resistance_on_every_other_k_point_percent": -4.2}}, "range_across_methods_as_percent_of_their_mean": 20.8, "what_it_adds_to_a_via_of_10_by_10_nm_in_r²SCAN_ohm": 14.3, "specific_resistance_if_the_join_scattered_every_electron_at_random_from_r²SCAN's_leads_fOhm_m2": 0.786}, "adhesion": {"lower Re | upper Cu": {"work_of_adhesion_J_m2": {"r²SCAN": 3.27, "PBEsol": 3.54, "RPBE": 2.57}, "work_functions_of_the_parted_faces_in_r²SCAN_eV": {"lower half": 4.95, "upper half": 4.89}}}, "other_low_forms": [{"r²SCAN_energy_over_the_given_form_J_m2": 0.004, "r²SCAN_specific_resistance_fOhm_m2": 1.45}], "bonds_and_charges_in_r²SCAN": {"lower Re | upper Cu": {"spacing_of_the_two_first_layers_A": 2.29, "their_ranges_of_heights_A": [0.04, 0.22], "pairs_of_the_two_materials": {"Re-Cu": {"shortest_A": 2.51, "within_3.32_A": {"per_nm2": 55.1, "mean_A": 2.85}}}, "atoms_at_the_interface": {"lower Re": {"Re": {"atoms": 13, "mean_bader_charge_e": 0.0}}, "upper Cu": {"Cu": {"atoms": 16, "mean_bader_charge_e": -0.03}}}}, "the leads' deeper relaxed planes": {"lower Re": {"Re": {"atoms": 26, "mean_bader_charge_e": 0.02}}, "upper Cu": {"Cu": {"atoms": 32, "mean_bader_charge_e": 0.0}}}, "net_bader_charge_e_per_nm2": {"lower Re": 0.5, "upper Cu": -0.5}}, "structure": {"about": "The relaxed slab. Its first 26 atoms and its next 32 are perfect crystal, which the lower and the upper lead continue.", "cell_A": [[10.0293, 0.0, 0.0], [-5.0146, 8.6856, 0.0], [0.0, 0.0, 33.0]], "atoms_A": [["Re", 0.0, 0.0, 8.718], ["Re", -0.771, 2.672, 8.718], ["Re", -1.543, 5.345, 8.718], ["Re", -2.314, 8.017, 8.718], ["Re", 1.929, 2.004, 8.718], ["Re", 1.157, 4.677, 8.718], ["Re", 0.386, 7.349, 8.718], ["Re", 4.629, 1.336, 8.718], ["Re", 3.857, 4.009, 8.718], ["Re", 3.086, 6.681, 8.718], ["Re", 7.329, 0.668, 8.718], ["Re", 6.558, 3.341, 8.718], ["Re", 5.786, 6.013, 8.718], ["Re", -3.857, 7.572, 6.5], ["Re", 0.386, 1.559, 6.5], ["Re", -0.386, 4.231, 6.5], ["Re", -1.157, 6.904, 6.5], ["Re", 3.086, 0.891, 6.5], ["Re", 2.314, 3.563, 6.5], ["Re", 1.543, 6.236, 6.5], ["Re", 5.786, 0.223, 6.5], ["Re", 5.015, 2.895, 6.5], ["Re", 4.243, 5.568, 6.5], ["Re", 3.472, 8.24, 6.5], ["Re", 7.715, 2.227, 6.5], ["Re", 6.943, 4.9, 6.5], ["Cu", 3.294, 5.999, 23.864], ["Cu", 5.802, 5.999, 23.864], ["Cu", -1.72, 5.999, 23.864], ["Cu", 0.787, 5.999, 23.864], ["Cu", 2.041, 3.828, 23.864], ["Cu", 4.548, 3.828, 23.864], ["Cu", 7.055, 3.828, 23.864], ["Cu", -0.467, 3.828, 23.864], ["Cu", 0.787, 1.656, 23.864], ["Cu", 3.294, 1.656, 23.864], ["Cu", 5.802, 1.656, 23.864], ["Cu", 8.309, 1.656, 23.864], ["Cu", 4.548, 8.17, 23.864], ["Cu", -2.974, 8.17, 23.864], ["Cu", -0.467, 8.17, 23.864], ["Cu", 2.041, 8.17, 23.864], ["Cu", 2.041, 5.275, 25.94], ["Cu", 4.548, 5.275, 25.94], ["Cu", -2.974, 5.275, 25.94], ["Cu", -0.467, 5.275, 25.94], ["Cu", 0.787, 3.104, 25.94], ["Cu", 3.294, 3.104, 25.94], ["Cu", 5.802, 3.104, 25.94], ["Cu", -1.72, 3.104, 25.94], ["Cu", -0.467, 0.932, 25.94], ["Cu", 2.041, 0.932, 25.94], ["Cu", 4.548, 0.932, 25.94], ["Cu", 7.055, 0.932, 25.94], ["Cu", 3.294, 7.447, 25.94], ["Cu", -4.228, 7.447, 25.94], ["Cu", -1.72, 7.447, 25.94], ["Cu", 0.787, 7.447, 25.94], ["Re", -3.906, 7.569, 15.307], ["Re", 0.277, 1.557, 15.335], ["Re", -0.338, 4.329, 15.336], ["Re", -1.139, 6.948, 15.345], ["Re", 3.049, 0.836, 15.345], ["Re", 2.368, 3.472, 15.336], ["Re", 1.611, 6.236, 15.346], ["Re", 5.787, 0.223, 15.338], ["Re", 5.039, 2.856, 15.345], ["Re", 4.271, 5.524, 15.31], ["Re", 3.429, 8.236, 15.346], ["Re", 7.683, 2.285, 15.346], ["Re", 6.966, 4.941, 15.309], ["Re", -0.003, 0.008, 13.193], ["Re", -0.771, 2.693, 13.207], ["Re", -1.535, 5.348, 13.194], ["Re", -2.315, 8.014, 13.191], ["Re", 1.913, 1.999, 13.205], ["Re", 1.173, 4.669, 13.207], ["Re", 0.398, 7.342, 13.202], ["Re", 4.617, 1.333, 13.201], ["Re", 3.855, 4.003, 13.193], ["Re", 3.093, 6.684, 13.192], ["Re", 7.332, 0.683, 13.203], ["Re", 6.555, 3.347, 13.192], ["Re", 5.787, 6.015, 13.175], ["Re", -3.86, 7.574, 10.932], ["Re", 0.38, 1.562, 10.939], ["Re", -0.382, 4.233, 10.938], ["Re", -1.154, 6.905, 10.93], ["Re", 3.084, 0.889, 10.933], ["Re", 2.313, 3.557, 10.939], ["Re", 1.544, 6.235, 10.933], ["Re", 5.785, 0.222, 10.938], ["Re", 5.013, 2.889, 10.931], ["Re", 4.24, 5.564, 10.931], ["Re", 3.467, 8.242, 10.93], ["Re", 7.712, 2.227, 10.933], ["Re", 6.945, 4.898, 10.931], ["Cu", -2.844, 8.199, 17.592], ["Cu", -0.478, 8.234, 17.597], ["Cu", 1.993, 8.147, 17.596], ["Cu", 4.717, 8.187, 17.59], ["Cu", 5.8, 6.011, 17.53], ["Cu", -1.801, 5.852, 17.59], ["Cu", 0.577, 6.007, 17.657], ["Cu", 3.204, 6.115, 17.597], ["Cu", 4.459, 3.988, 17.594], ["Cu", 7.014, 3.713, 17.598], ["Cu", -0.533, 3.636, 17.742], ["Cu", 1.914, 4.002, 17.748], ["Cu", 3.405, 1.849, 17.652], ["Cu", 5.855, 1.65, 17.595], ["Cu", 8.414, 1.485, 17.651], ["Cu", 1.002, 1.698, 17.735], ["Cu", -4.18, 7.45, 19.679], ["Cu", -1.691, 7.41, 19.679], ["Cu", 0.784, 7.466, 19.704], ["Cu", 3.32, 7.505, 19.679], ["Cu", 4.53, 5.331, 19.682], ["Cu", -3.003, 5.249, 19.682], ["Cu", -0.495, 5.241, 19.736], ["Cu", 2.024, 5.352, 19.756], ["Cu", 3.273, 3.159, 19.736], ["Cu", 5.749, 3.114, 19.681], ["Cu", -1.768, 3.066, 19.753], ["Cu", 0.789, 3.111, 19.801], ["Cu", 2.11, 0.923, 19.75], ["Cu", 4.56, 0.941, 19.703], ["Cu", 7.05, 0.936, 19.702], ["Cu", -0.413, 0.94, 19.731], ["Cu", 4.555, 6.74, 21.775], ["Cu", -2.967, 6.717, 21.775], ["Cu", -0.459, 6.72, 21.788], ["Cu", 2.051, 6.752, 21.799], ["Cu", 3.294, 4.572, 21.798], ["Cu", 5.789, 4.558, 21.775], ["Cu", -1.734, 4.55, 21.797], ["Cu", 0.788, 4.565, 21.816], ["Cu", 2.048, 2.379, 21.816], ["Cu", 4.538, 2.383, 21.788], ["Cu", 7.03, 2.383, 21.797], ["Cu", -0.475, 2.383, 21.815], ["Cu", 0.8, 0.207, 21.795], ["Cu", 3.31, 0.194, 21.797], ["Cu", 5.802, 0.214, 21.791], ["Cu", 8.313, 0.225, 21.786]]}, "run_times": ["r²SCAN relaxation of a bulk crystal, in our DFT code (2 atoms): 6 s on 16 vCPUs (AMD EPYC).", "r²SCAN relaxation of a bulk crystal, in our DFT code (1 atoms): 5 s on 8 vCPUs (AMD EPYC).", "r²SCAN relaxation of the bulk crystals on their common plane lattice, in our DFT code (1 atoms): 14 s on 16 vCPUs (AMD EPYC).", "search for the stack's forms with the learned potentials PET-MAD-XS and PET-MAD, 2 runs (145 atoms): 471 to 721 s each on 16 vCPUs (Intel Xeon).", "r²SCAN relaxation of the stack, in our DFT code, 6 runs (142 to 145 atoms): 390 to 1,052 s each on 32 vCPUs (AMD EPYC, AMD EPYC 9755, Intel Xeon).", "r²SCAN single point of a strained bulk crystal, in our DFT code (1 atoms): 17 s on 16 vCPUs (Intel Xeon).", "r²SCAN single point, in our DFT code, 2 runs (145 atoms): 1,857 to 2,578 s each on 32 vCPUs (AMD EPYC, Intel Xeon).", "r²SCAN relaxation of one of the parted halves, in our DFT code, 2 runs (65 to 80 atoms): 127 to 165 s each on 16 vCPUs (AMD EPYC).", "r²SCAN single point, in our DFT code, 2 runs (65 to 80 atoms): 1,122 to 3,829 s each on 16 vCPUs (Intel Xeon).", "PBEsol relaxation of a bulk crystal, in our DFT code (2 atoms): 7 s on 16 vCPUs (AMD EPYC).", "PBEsol relaxation of a bulk crystal, in our DFT code (1 atoms): 5 s on 8 vCPUs (AMD EPYC).", "PBEsol single point, in our DFT code, 2 runs (65 to 80 atoms): 381 to 717 s each on 16 vCPUs (AMD EPYC, Intel Xeon).", "RPBE relaxation of a bulk crystal, in our DFT code (2 atoms): 9 s on 16 vCPUs (Intel Xeon).", "RPBE relaxation of a bulk crystal, in our DFT code (1 atoms): 5 s on 8 vCPUs (AMD EPYC).", "RPBE single point, in our DFT code, 2 runs (65 to 80 atoms): 846 to 901 s each on 16 vCPUs (Intel Xeon).", "PBEsol single point, in our DFT code (145 atoms): 41 s on one H100.", "RPBE single point, in our DFT code (145 atoms): 53 s on one H100.", "r²SCAN transmission in our DFT code, 2 runs (290 atoms): 192 to 224 s each on one H100.", "PBEsol transmission in our DFT code (290 atoms): 182 s on one H100.", "LAK transmission in our DFT code (290 atoms): 250 s on one H100.", "PBEsol+SOC transmission in our DFT code (290 atoms): 1,435 s on one H100."]}